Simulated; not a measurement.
{"formula": "SrMg2MoN4", "space_group": "Pmn2_1", "property": "infrared spectrum", "method": {"name": "r²SCAN, from the harmonic vibrations at Γ and the Born charges", "program": "dft", "known_error": "In our tests of r²SCAN on 200 measured infrared and Raman lines of 41 crystals, half of the frequencies were within 1.6% and nine in ten within 7%, soft ones worst, but no intensity was compared with a measurement."}, "notes": ["By symmetry, the optical modes are 10A2, seen in Raman spectra alone; and 13A1 + 9B1 + 13B2, seen in both Raman and infrared spectra.", "Only a few kinds of bond are examined in naming a mode's motion, so it may also stretch others.", "The lines are at their harmonic, transverse frequencies. Stability away from Γ wasn't calculated. Intensities are areas, averaged over directions and for a mole of the formula as it's written. A relative one has the largest as 100, and is null where symmetry forbids the line. Brackets give the direction of the field that is absorbed. Only the main shares of the kinetic energy are given.", "The remaining notes are on the crystal's structure and ground state.", "The gap in r²SCAN is typically 20 to 30% too narrow, by our tests."], "caution": "Some of these results are doubtful; see the notes after them.", "values": {"infrared_active_lines": 35, "strongest_line_cm-1": 734, "its_intensity_km_per_mol": 2235, "total_intensity_km_per_mol": 8464, "highest_polar_longitudinal_frequency_cm-1": 905, "lines": [{"frequency_cm-1": 101, "symmetry": "A2", "relative_intensity": null, "raman_active": true, "kinetic_energy": "Sr 68%, N 17%"}, {"frequency_cm-1": 105, "symmetry": "A1 (∥ c)", "relative_intensity": 0, "raman_active": true, "kinetic_energy": "Sr 88%"}, {"frequency_cm-1": 122, "symmetry": "B2 (∥ b)", "relative_intensity": 0, "raman_active": true, "kinetic_energy": "Sr 92%"}, {"frequency_cm-1": 152, "symmetry": "B2 (∥ b)", "relative_intensity": 4, "raman_active": true, "kinetic_energy": "Sr 55%, Mo 29%"}, {"frequency_cm-1": 161, "symmetry": "A1 (∥ c)", "relative_intensity": 3, "raman_active": true, "kinetic_energy": "Sr 43%, Mo 38%"}, {"frequency_cm-1": 177, "symmetry": "B1 (∥ a)", "relative_intensity": 2, "raman_active": true, "kinetic_energy": "Sr 53%, N 17%, Mg 16%"}, {"frequency_cm-1": 177, "symmetry": "A1 (∥ c)", "relative_intensity": 2, "raman_active": true, "kinetic_energy": "Mo 50%, Sr 28%, N 15%", "motion": "shifts MoN₄ groups"}, {"frequency_cm-1": 178, "symmetry": "A2", "relative_intensity": null, "raman_active": true, "kinetic_energy": "Mg 64%, N 36%"}, {"frequency_cm-1": 180, "symmetry": "B2 (∥ b)", "relative_intensity": 1, "raman_active": true, "kinetic_energy": "Mo 60%, N 18%", "motion": "shifts MoN₄ groups"}, {"frequency_cm-1": 223, "symmetry": "A2", "relative_intensity": null, "raman_active": true, "kinetic_energy": "Mo 66%, Sr 16%, N 16%", "motion": "shifts MoN₄ groups"}, {"frequency_cm-1": 246, "symmetry": "A2", "relative_intensity": null, "raman_active": true, "kinetic_energy": "Mg 81%, N 16%"}, {"frequency_cm-1": 253, "symmetry": "B1 (∥ a)", "relative_intensity": 0, "raman_active": true, "kinetic_energy": "Mg 76%"}, {"frequency_cm-1": 261, "symmetry": "A1 (∥ c)", "relative_intensity": 0, "raman_active": true, "kinetic_energy": "N 50%, Mg 38%"}, {"frequency_cm-1": 262, "symmetry": "B2 (∥ b)", "relative_intensity": 4, "raman_active": true, "kinetic_energy": "N 63%, Mg 31%", "motion": "turns MoN₄ groups"}, {"frequency_cm-1": 288, "symmetry": "B1 (∥ a)", "relative_intensity": 13, "raman_active": true, "kinetic_energy": "Mg 55%, Mo 29%"}, {"frequency_cm-1": 302, "symmetry": "A1 (∥ c)", "relative_intensity": 8, "raman_active": true, "kinetic_energy": "Mg 67%, Mo 20%"}, {"frequency_cm-1": 303, "symmetry": "A2", "relative_intensity": null, "raman_active": true, "kinetic_energy": "Mg 89%"}, {"frequency_cm-1": 314, "symmetry": "A1 (∥ c)", "relative_intensity": 7, "raman_active": true, "kinetic_energy": "Mg 87%", "motion": "stretches Mg–N"}, {"frequency_cm-1": 318, "symmetry": "B1 (∥ a)", "relative_intensity": 4, "raman_active": true, "kinetic_energy": "Mg 73%, N 23%"}, {"frequency_cm-1": 327, "symmetry": "B2 (∥ b)", "relative_intensity": 5, "raman_active": true, "kinetic_energy": "Mg 75%, N 17%", "motion": "stretches Mg–N"}, {"frequency_cm-1": 345, "symmetry": "B2 (∥ b)", "relative_intensity": 3, "raman_active": true, "kinetic_energy": "Mg 66%, N 18%, Mo 16%"}, {"frequency_cm-1": 359, "symmetry": "A2", "relative_intensity": null, "raman_active": true, "kinetic_energy": "N 80%", "motion": "turns MoN₄ groups"}, {"frequency_cm-1": 362, "symmetry": "A1 (∥ c)", "relative_intensity": 4, "raman_active": true, "kinetic_energy": "N 56%, Mg 37%"}, {"frequency_cm-1": 363, "symmetry": "B2 (∥ b)", "relative_intensity": 2, "raman_active": true, "kinetic_energy": "Mg 62%, N 36%"}, {"frequency_cm-1": 390, "symmetry": "B1 (∥ a)", "relative_intensity": 1, "raman_active": true, "kinetic_energy": "N 63%, Mg 35%", "motion": "turns MoN₄ groups"}, {"frequency_cm-1": 406, "symmetry": "A1 (∥ c)", "relative_intensity": 1, "raman_active": true, "kinetic_energy": "N 79%, Mg 17%", "motion": "bends MoN₄ groups"}, {"frequency_cm-1": 415, "symmetry": "A2", "relative_intensity": null, "raman_active": true, "kinetic_energy": "N 66%, Mg 33%", "motion": "stretches Mg–N"}, {"frequency_cm-1": 415, "symmetry": "B2 (∥ b)", "relative_intensity": 1, "raman_active": true, "kinetic_energy": "N 73%, Mg 17%", "motion": "bends MoN₄ groups"}, {"frequency_cm-1": 427, "symmetry": "B1 (∥ a)", "relative_intensity": 3, "raman_active": true, "kinetic_energy": "N 97%", "motion": "turns MoN₄ groups"}, {"frequency_cm-1": 461, "symmetry": "A1 (∥ c)", "relative_intensity": 7, "raman_active": true, "kinetic_energy": "N 90%", "motion": "bends MoN₄ groups"}, {"frequency_cm-1": 479, "symmetry": "B1 (∥ a)", "relative_intensity": 5, "raman_active": true, "kinetic_energy": "N 81%, Mg 16%", "motion": "stretches Mg–N"}, {"frequency_cm-1": 480, "symmetry": "B2 (∥ b)", "relative_intensity": 20, "raman_active": true, "kinetic_energy": "N 88%", "motion": "bends MoN₄ groups"}, {"frequency_cm-1": 483, "symmetry": "A2", "relative_intensity": null, "raman_active": true, "kinetic_energy": "N 90%", "motion": "bends MoN₄ groups"}, {"frequency_cm-1": 511, "symmetry": "B1 (∥ a)", "relative_intensity": 8, "raman_active": true, "kinetic_energy": "N 87%", "motion": "bends MoN₄ groups"}, {"frequency_cm-1": 514, "symmetry": "A1 (∥ c)", "relative_intensity": 11, "raman_active": true, "kinetic_energy": "N 83%", "motion": "bends MoN₄ groups"}, {"frequency_cm-1": 517, "symmetry": "B2 (∥ b)", "relative_intensity": 17, "raman_active": true, "kinetic_energy": "N 85%", "motion": "bends MoN₄ groups"}, {"frequency_cm-1": 521, "symmetry": "A2", "relative_intensity": null, "raman_active": true, "kinetic_energy": "N 84%, Mg 16%", "motion": "bends MoN₄ groups"}, {"frequency_cm-1": 675, "symmetry": "A1 (∥ c)", "relative_intensity": 2, "raman_active": true, "kinetic_energy": "N 84%, Mo 16%", "motion": "stretches Mo–N antisymmetrically"}, {"frequency_cm-1": 698, "symmetry": "A1 (∥ c)", "relative_intensity": 83, "raman_active": true, "kinetic_energy": "N 85%, Mo 15%", "motion": "stretches Mo–N antisymmetrically"}, {"frequency_cm-1": 713, "symmetry": "B2 (∥ b)", "relative_intensity": 47, "raman_active": true, "kinetic_energy": "N 86%", "motion": "stretches Mo–N antisymmetrically"}, {"frequency_cm-1": 734, "symmetry": "B1 (∥ a)", "relative_intensity": 100, "raman_active": true, "kinetic_energy": "N 84%, Mo 16%", "motion": "stretches Mo–N antisymmetrically"}, {"frequency_cm-1": 748, "symmetry": "B2 (∥ b)", "relative_intensity": 6, "raman_active": true, "kinetic_energy": "N 87%", "motion": "stretches Mo–N antisymmetrically"}, {"frequency_cm-1": 794, "symmetry": "A2", "relative_intensity": null, "raman_active": true, "kinetic_energy": "N 85%", "motion": "stretches Mo–N antisymmetrically"}, {"frequency_cm-1": 885, "symmetry": "A1 (∥ c)", "relative_intensity": 0, "raman_active": true, "kinetic_energy": "N 99%", "motion": "stretches Mo–N symmetrically"}, {"frequency_cm-1": 896, "symmetry": "B2 (∥ b)", "relative_intensity": 4, "raman_active": true, "kinetic_energy": "N 97%", "motion": "stretches Mo–N symmetrically"}]}, "structure": {"cell": {"a": 7.458, "b": 5.736, "c": 5.467}, "sites": [["Sr", "2a", 0, 0.1821, 0], ["Mg", "4b", 0.2467, 0.3286, 0.4843], ["Mo", "2a", 0, 0.8035, 0.4766], ["N", "2a", 0, 0.1313, 0.5218], ["N", "2a", 0, 0.7565, 0.1394], ["N", "4b", 0.2009, 0.6647, 0.6103]], "relaxed_in": "r²SCAN", "starting_structure": "a calculated one from the Alexandria database"}, "ground_state": {"method": "r²SCAN", "program": "dft", "energy_above_hull_meV_per_atom": 25, "magnetic_order": "none"}, "notes_on_the_results": {"notes": ["The second strongest line, at 698 cm⁻¹, is 83% as strong as the strongest, so a small error could make them change places.", "The Born charges, as means over directions and each element's atoms, are 2.47 for Sr, 2.16 for Mg, 3.28 for Mo and −2.52 for N. A line's dipole needn't follow from the mean Born charges, since their principal values run from −4.58 to −1.45 for N."]}, "run_times": {"this_property": ["r²SCAN DFPT Γ-point phonons, permittivity and Born charges with their ground state (16 atoms, 36 k-points, further k-points of its own for the field's response): 27 s on 16 vCPUs (AMD EPYC)."]}}